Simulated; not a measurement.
{"formula": "Mg2AuGa2", "space_group": "C2/m", "property": "relaxed structure and formation energy", "method": {"name": "r²SCAN", "program": "our DFT code", "known_error": "On alloys and other crystals with few anions or none in our tests, it missed measured formation enthalpies by 0.05 eV per atom and volumes by 1.5% on average. Its competing phases and elements may have used any of our builds. Put on one zero, their energies agreed within 0.13 meV per atom in nine of ten, but about one magnetic run in fifty ended in another state."}, "notes": ["DFT took every step of the relaxation. No distortion of lower symmetry was looked for, except any that an order of spins or orbitals brings, so the crystal may be unstable against one.", "The values with spin–orbit coupling rest on a further run, with no atom moved. All the others leave it out. In our tests on six compounds, our DFT code and VASP differed by 0.01 eV per atom on average in the coupling's effect on the formation energy.", "The hull is built from a list of measured and predicted phases of these elements, in the same method. Most of those were relaxed by a learned potential and then loosely by DFT, which in a few left the potential's cell as it was.", "In our tests the cohesive energies of 22 transition metals missed by 0.4 eV per atom on average, and a compound carries its elements' errors in proportion.", "The states at the Fermi level are averaged over about 0.1 eV.", "A label such as Mg1 counts that element's sites, in the structure's order.", "The formation energy is relative to hcp Mg, fcc Au and α-Ga."], "caution": "Some of these results are doubtful; see the notes after them.", "structure": {"cell": {"a": 9.761, "b": 4.003, "c": 10.515, "beta": 112.38}, "sites": [["Mg", "4i", 0.0158, 0, 0.1948], ["Mg", "4i", 0.1852, 0, 0.6119], ["Au", "4i", 0.2961, 0, 0.1822], ["Ga", "4i", 0.3579, 0, 0.9545], ["Ga", "4i", 0.4592, 0, 0.5997]], "relaxed_in": "r²SCAN", "before_relaxation": {"source": "a calculated one from the Alexandria database", "space_group": "C2/m", "cell": {"a": 9.852, "b": 4.065, "c": 10.597, "beta": 112.37}, "sites": [["Mg", "4i", 0.015, 0, 0.1939], ["Mg", "4i", 0.1827, 0, 0.6122], ["Au", "4i", 0.2967, 0, 0.1839], ["Ga", "4i", 0.3575, 0, 0.9535], ["Ga", "4i", 0.455, 0, 0.5985]]}}, "values": {"formation_energy_eV_per_atom": -0.315, "energy_above_hull_meV_per_atom": 26, "cohesive_energy_eV_per_atom": 2.82, "band_gap_eV": 0.0, "states_at_fermi_level_per_eV_per_atom": 0.29, "unenhanced_sommerfeld_coefficient_mJ_per_K2_per_mol_of_atoms": 0.69, "density_g_per_cm3": 6.73, "volume_Å3_per_atom": 19.0, "magnetic_order": "none", "formation_energy_with_spin_orbit_eV_per_atom": -0.33, "band_gap_with_spin_orbit_eV": 0.0, "states_at_fermi_level_with_spin_orbit_per_eV_per_atom": 0.29, "dimensions_of_bonding": 3, "is_polar": false, "nearest_neighbours_Å": {"Ga–Ga": 2.51, "Au–Ga": 2.59, "Mg–Ga": 2.73, "Mg–Au": 2.79}, "neighbours": {"Mg1": "3 Au (1 at 2.79 and 2 at 2.90 Å), 7 Ga at 2.89 to 3.38 Å and 3 Mg (1 at 3.32 and 2 at 3.48 Å)", "Mg2": "5 Ga (1 at 2.73, 2 at 2.93 and 2 at 2.95 Å), 2 Au at 2.90 Å and 4 Mg (1 at 3.32 and 3 at 3.48 Å) [1 more Ga at 3.35 Å]", "Au": "4 Ga (2 at 2.59, 1 at 2.61 and 1 at 2.68 Å) and 5 Mg (1 at 2.79 and 4 at 2.90 Å)", "Ga1": "1 Ga at 2.57 Å, 3 Au (2 at 2.59 and 1 at 2.68 Å) and 6 Mg at 3.08 to 3.38 Å [2 more Ga at 3.30 Å]", "Ga2": "1 Ga at 2.51 Å, 1 Au at 2.61 Å and 7 Mg at 2.73 to 2.95 Å"}, "lowest_mixture_of_other_formulas": [{"formula": "MgGa2", "space_group": "P6_3/mmc", "share_of_atoms": 0.429, "formation_energy_eV_per_atom": -0.149, "structure_is_from": "the Materials Project"}, {"formula": "MgAuGa", "space_group": "P-62m", "share_of_atoms": 0.343, "formation_energy_eV_per_atom": -0.447, "structure_is_from": "the Materials Project"}, {"formula": "Mg5Au3", "space_group": "I4/mcm", "share_of_atoms": 0.229, "formation_energy_eV_per_atom": -0.542, "structure_is_from": "Alexandria"}], "energy_above_that_mixture_meV_per_atom": 26, "lower_form_from_a_second_start": {"space_group": "C2/m", "cell": {"a": 9.928, "b": 3.564, "c": 11.216, "beta": 110.73}, "sites": [["Mg", "4i", 0.0274, 0, 0.1967], ["Mg", "4i", 0.1956, 0, 0.6107], ["Au", "4i", 0.3041, 0, 0.1905], ["Ga", "4i", 0.3581, 0, 0.9702], ["Ga", "4i", 0.4642, 0, 0.599]]}}, "notes_on_the_results": {"notes": ["Started from a learned potential's guess instead, DFT relaxes the crystal into another form, with space group C2/m and 18.56 Å³ per atom, which is 5 meV per atom lower.", "Neighbours in that form: Mg1 has 3 Au (1 at 2.77 and 2 at 2.83 Å), 6 Ga (2 at 2.88, 2 at 3.07 and 2 at 3.08 Å) and 2 Mg at 3.35 Å. Mg2 has 5 Ga (1 at 2.72, 2 at 2.87 and 2 at 2.93 Å), 2 Au at 2.85 Å and 2 Mg at 3.35 Å. Au has 4 Ga (2 at 2.64, 1 at 2.65 and 1 at 2.71 Å) and 5 Mg (1 at 2.77, 2 at 2.83 and 2 at 2.85 Å). Ga1 has 3 Au (2 at 2.64 and 1 at 2.71 Å), 3 Ga (1 at 2.66 and 2 at 3.04 Å) and 4 Mg (2 at 3.07 and 2 at 3.08 Å). Ga2 has 1 Ga at 2.56 Å, 1 Au at 2.65 Å and 7 Mg at 2.72 to 2.93 Å. The shortest Au–Au distance is 3.56 Å.", "The other values and the later notes are of the crystal, and not of that form.", "Another structure of this formula, one from Alexandria in space group C2/m too, lies 3 meV per atom below the crystal, which counts as a tie, and has nearly the same volume.", "No moments survive from a start with parallel spins."]}, "run_times": {"relaxation_and_ground_state": ["The learned potential PET-MAD, first guess at the structure, which DFT may not use (10 atoms): 14 s on 4 vCPUs (AMD EPYC).", "Our DFT code, r²SCAN single point, 4 runs (10 atoms): from 11 s (180 k-points, light settings) to 14 s (48 k-points, spin-polarised) on 4 vCPUs (AMD EPYC), summing to 49 s.", "Our DFT code, r²SCAN single point, 4 runs (10 atoms): from 6 s (200 k-points, spin-polarised, light settings) to 16 s (540 k-points) on 16 vCPUs, summing to 44 s.", "Our DFT code, r²SCAN relaxation, 5 runs (10 atoms): from 8 s (100 k-points, 4 steps) to 23 s (540 k-points, 5 steps) on 16 vCPUs (AMD EPYC), summing to 83 s.", "Our DFT code, r²SCAN single point with band energies (10 atoms, 240 k-points, bands at 333 k-points): 14 s on 16 vCPUs (AMD EPYC).", "Our DFT code, r²SCAN single point with density of states (10 atoms, 135 k-points, 1,080-point k-mesh for the density of states): 13 s on 16 vCPUs (AMD EPYC).", "Our DFT code, r²SCAN+SOC single point with density of states (10 atoms, 135 k-points, 1,080-point k-mesh for the density of states): 40 s on 16 vCPUs (AMD EPYC).", "Together these used 56 vCPU-minutes."]}}